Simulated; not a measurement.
{"formula": "Co3AlSi5", "space_group": "C2/c", "property": "plasma frequency and Fermi velocity", "method": {"name": "r²SCAN", "program": "The DFT code and BoltzTraP2 26.3.1", "known_error": "In our tests on 28 metals, its plasma frequencies missed the measured ones by 13% in the median and were mostly too high, most of all in the magnets Fe and FeSn, at 1.7 and 2.6 times the measured."}, "notes": ["BoltzTraP2 interpolated the bands from 5330 irreducible k-points. The sums over the Fermi surface are at 300 K, without spin–orbit coupling. The plasma frequency is Drude's, unscreened. All electrons are taken to have one mean free path λ, which isn't calculated. Correlations that make electrons heavier are left out.", "The remaining notes are on the crystal's structure and ground state.", "r²SCAN puts the magnetic metals Cr, Fe and Co too low in energy beside many of their compounds, so one that has been made can seem unstable, most of all where that element is among its competing phases."], "values": {"plasma_frequency_eV": 4.97, "rms_fermi_velocity_1e5_m_per_s": 5.39, "resistivity_times_mean_free_path_1e-16_ohm_m2": 11.7, "lowest_plasma_frequency_eV": 4.71, "highest_plasma_frequency_eV": 5.44, "resistivity_times_mean_free_path_along_best_axis_1e-16_ohm_m2": 10.0, "resistivity_times_mean_free_path_along_worst_axis_1e-16_ohm_m2": 13.1}, "structure": {"cell": {"a": 12.018, "b": 5.358, "c": 7.588, "beta": 108.71}, "sites": [["Co", "4a", 0, 0, 0], ["Co", "8f", 0.1711, 0.4925, 0.3363], ["Al", "4e", 0, 0.7439, 0.25], ["Si", "4e", 0, 0.2491, 0.25], ["Si", "8f", 0.1653, 0.2537, 0.584], ["Si", "8f", 0.1669, 0.2502, 0.0833]], "relaxed_in": "r²SCAN", "starting_structure": "a calculated one from the Alexandria database"}, "ground_state": {"method": "r²SCAN", "program": "dft", "energy_above_hull_meV_per_atom": 32, "magnetic_order": "none"}, "notes_on_the_results": {"notes": ["The plasma frequency is 5.44 eV at 35° from the normal to the bc plane, 4.73 at 35° from c and 4.71 along b, with a root mean square of 4.97.", "The resistivity times λ is 10.0 × 10⁻¹⁶ Ω m² at 35° from the normal to the ab plane, 12.3 along b and 13.1 at 35° from a, with a harmonic mean of 11.7."]}, "run_times": {"this_property": ["r²SCAN single point with band energies, 15 runs (18 atoms, 240 k-points): from 10 s (bands at 86 k-points) to 44 s (bands at 889 k-points) on 16 vCPUs (AMD EPYC), summing to 7.9 min.", "BoltzTraP2, band interpolation and Boltzmann transport, 4 runs (18 atoms, 9 bands): from 6 s (86 irreducible k-points) to 21 s (1,842 irreducible k-points) on 4 vCPUs (AMD EPYC), summing to 41 s.", "BoltzTraP2, band interpolation and Boltzmann transport (18 atoms, 9 bands, 5,330 irreducible k-points): 65 s on 32 vCPUs (AMD EPYC).", "Together these used 2.7 vCPU-hours."]}}